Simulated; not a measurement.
{"formula": "Na2LaScTe4", "space_group": "P2/m", "property": "spin–orbit splittings at the band edges", "method": {"name": "r²SCAN with spin–orbit coupling", "program": "dft", "known_error": "In our tests on 11 semiconductors with no atom heavier than tellurium, r²SCAN's split-off energies were typically 5% under the measured ones (in Carrier and Wei, arXiv:cond-mat/0403409), while its gaps are usually too narrow, and its spin splittings have had only one test against measurement (Sakano et al., arXiv:1205.3005)."}, "notes": ["The bands, and so the gap, were made self-consistent with spin–orbit coupling, with no atom moved.", "The crystal has an inversion, which with time reversal keeps every level twofold, so no band's spins are split.", "The remaining notes are on the crystal's structure and ground state.", "The gap in r²SCAN+rVV10 is typically 20 to 30% too narrow, by our tests.", "With spin–orbit coupling a gap in r²SCAN+rVV10 is usually too narrow, so it needn't be nearer the real one than the gap without."], "structure": {"cell": {"a": 7.679, "b": 4.417, "c": 7.837, "beta": 108.94}, "sites": [["Na", "1a", 0, 0, 0], ["Na", "1e", 0.5, 0.5, 0], ["La", "1f", 0, 0.5, 0.5], ["Sc", "1g", 0.5, 0, 0.5], ["Te", "2m", 0.2674, 0, 0.7392], ["Te", "2n", 0.2765, 0.5, 0.2723]], "relaxed_in": "r²SCAN+rVV10", "starting_structure": "a calculated one from the Alexandria database"}, "values": {"r²SCAN_gap_without_the_coupling_eV": 1.33, "r²SCAN_gap_with_the_coupling_eV": 1.08, "valence_top_at": "Γ", "conduction_bottom_at": "Γ", "valence_split_off_energy_eV": 0.84, "valence_spin_splitting_meV": 0, "valence_spin_splitting_coefficient_α_eV_Å": 0, "conduction_spin_splitting_meV": 0, "conduction_spin_splitting_coefficient_α_eV_Å": 0}, "ground_state": {"method": "r²SCAN+rVV10", "program": "dft", "energy_above_hull_meV_per_atom": 29, "magnetic_order": "none"}, "notes_on_the_results": {"notes": ["Without the coupling, the valence edge at Γ has three levels within 227 meV. With it, the second pair of levels there lies 142 meV lower than the first, and the third 927 meV lower. That fits one threefold level which the crystal field has split, with a split-off energy of 838 meV, though the levels' orbitals weren't examined.", "Without the coupling, the conduction edge isn't a threefold level that lies clear of the other bands, so it gets no split-off energy."]}, "run_times": {"this_property": ["r²SCAN single point, 2 runs (8 atoms): 7 s (36 k-points) and 9 s (144 k-points) on 4 vCPUs (Intel Xeon).", "r²SCAN single point with band energies (8 atoms, 36 k-points, bands at 108 k-points): 6 s on 16 vCPUs (AMD EPYC).", "r²SCAN single point with band energies (8 atoms, 36 k-points, bands at 20 k-points): 8 s on 4 vCPUs (Intel Xeon).", "r²SCAN+SOC single point with band energies (8 atoms, 36 k-points, with a search for the band edges over many further k-points): 21 s on 16 vCPUs (Intel Xeon).", "Together these used 8.8 vCPU-minutes."]}}